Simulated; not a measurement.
{"formula": "Zr2ON2", "space_group": "P1", "property": "effective masses", "method": {"name": "r²SCAN without spin–orbit coupling or phonons, as the bare bands' conductivity masses, averaged over each edge's carriers at 300 K", "program": "The DFT code and BoltzTraP2 26.3.1", "known_error": "In our tests against HSE06 with spin–orbit coupling, r²SCAN's mean masses were 8% off for the electrons of 12 semiconductors and 13% off for the holes of nine, which were mostly too light."}, "notes": ["A carrier's mass is the harmonic mean over directions.", "The distance to the next band is the least at one k-point, among the states within 0.1 eV of the edge.", "Coordinates of k are in the reciprocal axes of the conventional cell.", "The remaining notes are on the crystal's structure and ground state.", "The gap in r²SCAN is typically 20 to 30% too narrow, by our tests."], "structure": {"cell": {"a": 8.784, "b": 8.788, "c": 8.79, "alpha": 109.63, "beta": 109.41, "gamma": 109.35}, "sites": [["Zr", "1a", 0, 0, 0], ["Zr", "1a", 0.0012, 0.4944, 0.5106], ["Zr", "1a", 0.0302, 0.2719, 0.8198], ["Zr", "1a", 0.21, 0.2385, 0.5383], ["Zr", "1a", 0.2387, 0.0142, 0.7858], ["Zr", "1a", 0.2442, 0.5279, 0.2992], ["Zr", "1a", 0.2882, 0.8159, 0.0389], ["Zr", "1a", 0.4627, 0.7696, 0.749], ["Zr", "1a", 0.4892, 0.0564, 0.5672], ["Zr", "1a", 0.5119, 0.5708, 0.0764], ["Zr", "1a", 0.529, 0.2729, 0.3287], ["Zr", "1a", 0.7157, 0.7443, 0.5426], ["Zr", "1a", 0.7391, 0.5291, 0.7797], ["Zr", "1a", 0.7413, 0.0186, 0.2923], ["Zr", "1a", 0.7876, 0.3154, 0.0439], ["Zr", "1a", 0.9616, 0.7697, 0.2564], ["O", "1a", 0.0242, 0.7512, 0.0315], ["O", "1a", 0.2342, 0.5567, 0.0456], ["O", "1a", 0.2908, 0.3005, 0.824], ["O", "1a", 0.4725, 0.4809, 0.2714], ["O", "1a", 0.5227, 0.0641, 0.8366], ["O", "1a", 0.7342, 0.2477, 0.2363], ["O", "1a", 0.7813, 0.2852, 0.7797], ["O", "1a", 0.9894, 0.0372, 0.2551], ["N", "1a", 0.0071, 0.2542, 0.0601], ["N", "1a", 0.0186, 0.5684, 0.2999], ["N", "1a", 0.2052, 0.7559, 0.7557], ["N", "1a", 0.2159, 0.9833, 0.5178], ["N", "1a", 0.2618, 0.49, 0.5256], ["N", "1a", 0.2816, 0.0721, 0.0606], ["N", "1a", 0.4769, 0.3012, 0.5524], ["N", "1a", 0.4851, 0.7976, 0.5154], ["N", "1a", 0.5129, 0.0191, 0.324], ["N", "1a", 0.5205, 0.7866, 0.0185], ["N", "1a", 0.7003, 0.5104, 0.012], ["N", "1a", 0.72, 0.7672, 0.8053], ["N", "1a", 0.7611, 0.7989, 0.3323], ["N", "1a", 0.7878, 0.5335, 0.556], ["N", "1a", 0.974, 0.2637, 0.5613], ["N", "1a", 0.9777, 0.9957, 0.742]], "relaxed_in": "r²SCAN", "starting_structure": "a calculated one from the Materials Project"}, "values": {"electron_mass_mₑ": 0.68, "electron_masses_by_direction_mₑ": {"at 18° from [1−1−1]": 0.61, "at 26° from [101]": 0.71, "at 13° from [11−1]": 0.72}, "electron_density_of_states_mass_mₑ": 0.67, "effective_density_of_conduction_states_at_300_K_per_cm3": 1.4e+19, "conduction_bottom_at": "Γ", "distance_to_the_next_conduction_band_eV": 0.66, "hole_mass_mₑ": 1.7, "hole_masses_by_direction_mₑ": {"at 17° from [11−1]": 1.3, "at 19° from the normal to the ac plane": 1.5, "at 6° from [101]": 3.2}, "hole_density_of_states_mass_mₑ": 2.5, "effective_density_of_valence_states_at_300_K_per_cm3": 9.7e+19, "valence_top_at": "near k = (0.29, −0.31, 0.42)", "distance_to_the_next_valence_band_eV": 0.15}, "ground_state": {"method": "r²SCAN", "program": "dft", "energy_above_hull_meV_per_atom": 0, "magnetic_order": "none"}, "run_times": {"this_property": ["r²SCAN single point with band energies, 6 runs (40 atoms, 3×3×3 k-mesh): from 16 s (bands at 1 k-point) to 2.5 min (bands at 320 k-points) on 16 vCPUs (AMD EPYC), summing to 10 min.", "BoltzTraP2, band interpolation and Boltzmann transport (40 atoms, 6 bands, 574 irreducible k-points): 5 s on 4 vCPUs (AMD EPYC).", "Together these used 2.7 vCPU-hours."]}}